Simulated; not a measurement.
{"formula": "K3NpSb2Te6", "space_group": "C2/m", "property": "band gap", "method": {"name": "HSE06, without phonons or spin–orbit coupling", "program": "dft", "known_error": "We have no test on such magnets, and in our tests on four magnetic dioxides of actinides HSE06 missed the measured gap by 0.3 eV on average."}, "notes": ["Whether the gap is direct is judged in the zone of the magnetic cell, which is twice as large as the crystal's primitive cell and folds its bands.", "Spin–orbit coupling, which is left out, splits a partly filled f shell, and may change this gap markedly.", "The remaining notes are on the crystal's structure and ground state.", "A partly filled 5f shell has several states in r²SCAN, and a calculation can end in one that is up to 0.1 eV per atom above the lowest, with another gap and another ranking of the magnetic orders.", "The ground state's moments on neptunium are the spins alone, without the orbital moments that spin–orbit coupling brings. The real moments on neptunium, and their order, may be quite different, or they may vanish.", "r²SCAN+rVV10 can choose the wrong magnetic order, or give one to a crystal that really has none."], "caution": "The crystal's structure or ground state is in some doubt; see the notes after the results.", "values": {"band_gap_eV": 1.96, "gap_type": "indirect", "least_direct_gap_eV": 2.0, "band_gap_with_spin_orbit_eV": null}, "structure": {"cell": {"a": 7.801, "b": 13.513, "c": 8.543, "beta": 107.74}, "sites": [["K", "2a", 0, 0, 0], ["K", "4g", 0, 0.335, 0], ["Np", "2d", 0, 0.5, 0.5], ["Sb", "4h", 0, 0.167, 0.5], ["Te", "4i", 0.23, 0, 0.7115], ["Te", "8j", 0.241, 0.3296, 0.7119]], "relaxed_in": "r²SCAN+rVV10", "starting_structure": "a calculated one from the Alexandria database"}, "ground_state": {"method": "r²SCAN+rVV10", "program": "dft", "energy_above_hull_meV_per_atom": 6, "band_gap_eV": 1.42, "band_gap_with_spin_orbit_eV": 1.1, "magnetic_order": "antiferromagnetic"}, "notes_on_the_results": {"notes": ["HSE06 with spin–orbit coupling isn't set up here for magnets. The change that the coupling makes in r²SCAN+rVV10 would leave a gap of 1.64 eV, but what it does to this partly filled shell there needn't hold in HSE06.", "The remaining notes are on the crystal's structure and ground state.", "The spins lie 7.8 Å or more apart and hardly couple, so they would be paramagnetic at all but the lowest temperatures.", "The ground state's band edges weren't searched for again with spin–orbit coupling, so its gap with that may be too wide."]}, "run_times": {"this_property": ["HSE06 single point with band energies, 2 runs (24 atoms, 8 k-points, bands at 7 k-points, spin-polarised): 17 to 34 min each on 32 vCPUs (Intel Xeon).", "PBEsol+U single point, 2 runs (24 atoms, 4 k-points, spin-polarised): 36 s to 19 min each on 4 vCPUs (Intel Xeon).", "PBEsol+U search for the lowest filling of the orbitals (24 atoms, 4 k-points, spin-polarised, light settings): 11 min on 4 vCPUs (Intel Xeon).", "Together these used 30 vCPU-hours."]}}